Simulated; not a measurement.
{"formula": "C15H10N2S", "space_group": "P-1", "property": "electric field gradients and quadrupole couplings", "method": {"name": "r²SCAN+rVV10", "program": "dft", "known_error": "In our tests on 74 crystals, 83 quadrupole couplings of various elements lay typically 10% from the measured ones, and within 25% four times in five, though small ones can be far off."}, "notes": ["The gradients are for atoms at rest. Vzz is the tensor's principal value of largest size. A coupling is the size of eQVzz/h, for the isotope's tabulated quadrupole moment Q (Stone, IAEA, INDC(NDS)-0833, 2021). A site's number counts its element's sites in the structure's order.", "Our tests had no ²H, and no ¹⁴N in a molecule. Where water or a CH₃, NH₃ or NH₄ group turns, a measured coupling is an average, and can be far smaller.", "The remaining notes are on the crystal's structure and ground state.", "In a crystal of molecules, the gap in r²SCAN+rVV10 was typically 35 to 45% narrower than by G₀W₀ in our tests."], "caution": "Some of these results are doubtful; see the notes after them.", "values": {"sites": {"C1": {"Vzz_1e21_V_per_m2": 2.24, "asymmetry": 0.29}, "C2": {"Vzz_1e21_V_per_m2": -2.42, "asymmetry": 0.4}, "C3": {"Vzz_1e21_V_per_m2": 2.13, "asymmetry": 0.59}, "C4": {"Vzz_1e21_V_per_m2": 2.34, "asymmetry": 0.27}, "C5": {"Vzz_1e21_V_per_m2": 2.74, "asymmetry": 0.14}, "C6": {"Vzz_1e21_V_per_m2": 2.4, "asymmetry": 0.14}, "C7": {"Vzz_1e21_V_per_m2": 1.61, "asymmetry": 0.86}, "C8": {"Vzz_1e21_V_per_m2": -1.83, "asymmetry": 0.23}, "C9": {"Vzz_1e21_V_per_m2": 2.43, "asymmetry": 0.28}, "C10": {"Vzz_1e21_V_per_m2": 3.03, "asymmetry": 0.13}, "C11": {"Vzz_1e21_V_per_m2": -3.64, "asymmetry": 0.08}, "C12": {"Vzz_1e21_V_per_m2": -2.99, "asymmetry": 0.11}, "C13": {"Vzz_1e21_V_per_m2": 2.99, "asymmetry": 0.13}, "C14": {"Vzz_1e21_V_per_m2": 2.65, "asymmetry": 0.17}, "C15": {"Vzz_1e21_V_per_m2": 2.31, "asymmetry": 0.24}, "H1": {"Vzz_1e21_V_per_m2": 2.89, "asymmetry": 0.07, "isotope": "2H", "quadrupole_coupling_size_MHz": 0.2, "highest_NQR_line_MHz": 0.153}, "H2": {"Vzz_1e21_V_per_m2": 2.87, "asymmetry": 0.07, "isotope": "2H", "quadrupole_coupling_size_MHz": 0.199, "highest_NQR_line_MHz": 0.152}, "H3": {"Vzz_1e21_V_per_m2": 2.95, "asymmetry": 0.06, "isotope": "2H", "quadrupole_coupling_size_MHz": 0.204, "highest_NQR_line_MHz": 0.156}, "H4": {"Vzz_1e21_V_per_m2": 2.85, "asymmetry": 0.08, "isotope": "2H", "quadrupole_coupling_size_MHz": 0.197, "highest_NQR_line_MHz": 0.152}, "H5": {"Vzz_1e21_V_per_m2": 2.89, "asymmetry": 0.06, "isotope": "2H", "quadrupole_coupling_size_MHz": 0.2, "highest_NQR_line_MHz": 0.153}, "H6": {"Vzz_1e21_V_per_m2": 2.92, "asymmetry": 0.07, "isotope": "2H", "quadrupole_coupling_size_MHz": 0.202, "highest_NQR_line_MHz": 0.155}, "H7": {"Vzz_1e21_V_per_m2": 2.87, "asymmetry": 0.07, "isotope": "2H", "quadrupole_coupling_size_MHz": 0.198, "highest_NQR_line_MHz": 0.152}, "H8": {"Vzz_1e21_V_per_m2": 2.89, "asymmetry": 0.08, "isotope": "2H", "quadrupole_coupling_size_MHz": 0.2, "highest_NQR_line_MHz": 0.154}, "H9": {"Vzz_1e21_V_per_m2": 2.93, "asymmetry": 0.24, "isotope": "2H", "quadrupole_coupling_size_MHz": 0.202, "highest_NQR_line_MHz": 0.164}, "H10": {"Vzz_1e21_V_per_m2": 2.9, "asymmetry": 0.07, "isotope": "2H", "quadrupole_coupling_size_MHz": 0.2, "highest_NQR_line_MHz": 0.154}, "N1": {"Vzz_1e21_V_per_m2": -8.12, "asymmetry": 0.43, "Vzz_axis": "at 89° to the line to its nearest atom, an H", "isotope": "14N", "quadrupole_coupling_size_MHz": 4.01, "highest_NQR_line_MHz": 3.44}, "N2": {"Vzz_1e21_V_per_m2": -6.82, "asymmetry": 0.54, "Vzz_axis": "towards a neighbouring C", "isotope": "14N", "quadrupole_coupling_size_MHz": 3.37, "highest_NQR_line_MHz": 2.98}, "S": {"Vzz_1e21_V_per_m2": 19.0, "asymmetry": 0.93, "isotope": "33S", "quadrupole_coupling_size_MHz": 31.8, "highest_NQR_line_MHz": 18.1}}}, "structure": {"cell": {"a": 3.755, "b": 12.074, "c": 13.315, "alpha": 74, "beta": 83.77, "gamma": 84.54}, "sites": [["C", "2i", -0.0037, 0.3084, 0.2067], ["C", "2i", 0.008, 0.1534, 0.124], ["C", "2i", 0.0722, 0.192, 0.2104], ["C", "2i", 0.1272, 0.7727, 0.9652], ["C", "2i", 0.1353, 0.6172, 0.8826], ["C", "2i", 0.197, 0.6568, 0.9678], ["C", "2i", 0.2121, 0.0999, 0.2931], ["C", "2i", 0.2466, 0.9929, 0.2706], ["C", "2i", 0.2763, 0.6871, 0.3986], ["C", "2i", 0.3152, 0.5775, 0.383], ["C", "2i", 0.3053, 0.118, 0.3859], ["C", "2i", 0.3829, 0.7818, 0.3171], ["C", "2i", 0.4296, 0.3452, 0.7929], ["C", "2i", 0.4602, 0.5607, 0.2873], ["C", "2i", 0.4666, 0.2349, 0.7785], ["H", "2i", 0.0424, 0.3394, 0.273], ["H", "2i", 0.1781, 0.8039, 0.0309], ["H", "2i", 0.1915, 0.5265, 0.8867], ["H", "2i", 0.1599, 0.7012, 0.4726], ["H", "2i", 0.2328, 0.504, 0.4461], ["H", "2i", 0.3021, 0.5969, 0.0364], ["H", "2i", 0.306, 0.3561, 0.8672], ["H", "2i", 0.3666, 0.163, 0.8402], ["H", "2i", 0.3876, 0.891, 0.4113], ["H", "2i", 0.4895, 0.4747, 0.2758], ["N", "2i", 0.3455, 0.8912, 0.3364], ["N", "2i", 0.3846, 0.1377, 0.4608], ["S", "2i", 0.1223, 0.0058, 0.1449]], "relaxed_in": "r²SCAN+rVV10", "starting_structure": "a measured one from the Crystallography Open Database"}, "ground_state": {"method": "r²SCAN+rVV10", "program": "dft", "energy_above_hull_meV_per_atom": 227, "magnetic_order": "none"}, "notes_on_the_results": {"notes": ["By Löwdin's projections, N1's p orbital along the axis of Vzz holds 1.59 electrons, and the two across it 1.23 each on average; N2's p orbital along the axis of Vzz holds 1.47 electrons, and the two across it 1.15 each on average. These counts move charge from anions to cations, so they compare only between sites with like neighbours, and to about 0.03 electron. In our tests such counts followed large changes of a gradient, but not always those of about 10%.", "Where the asymmetry is near 1, Vzz's sign and axis say little.", "The remaining notes are on the crystal's structure and ground state.", "Its volume ends 7% smaller than in the measured structure from which it began. The calculation leaves out thermal and zero-point expansion."]}, "run_times": {"this_property": ["r²SCAN+rVV10 single point with electric field gradients (56 atoms, 90 k-points): 27 s on 16 vCPUs (AMD EPYC).", "r²SCAN+rVV10 single point (56 atoms, 90 k-points): 27 s on 16 vCPUs (AMD EPYC).", "Together these used 14 vCPU-minutes."]}}